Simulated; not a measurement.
{"formula": "La2ZnZrO6", "space_group": "R-3", "property": "elastic stiffness", "method": {"name": "r²SCAN, from the stresses under small strains with the atoms relaxed, at 0 K", "program": "dft", "known_error": "In our tests of r²SCAN on semiconductors and insulators without moments, the bulk modulus was typically 6% from the measured one (167 crystals), and the shear modulus 4%, mostly too high (57)."}, "notes": ["The remaining notes are on the crystal's structure and ground state.", "The gap in r²SCAN is typically 20 to 30% too narrow, by our tests."], "caution": "Some of these results are doubtful; see the notes after them.", "values": {"bulk_modulus_GPa": null, "shear_modulus_GPa": null, "young_modulus_GPa": null, "poisson_ratio": null, "elastically_stable": null, "elastic_constants_GPa": null, "density_g_per_cm3": 6.62}, "structure": {"cell": {"a": 5.782, "c": 13.79}, "sites": [["La", "6c", 0, 0, 0.2462], ["Zn", "3a", 0, 0, 0], ["Zr", "3b", 0, 0, 0.5], ["O", "18f", 0.0015, 0.4097, 0.2493]], "relaxed_in": "r²SCAN", "starting_structure": "a calculated one from the Alexandria database"}, "ground_state": {"method": "r²SCAN", "program": "dft", "energy_above_hull_meV_per_atom": 57, "magnetic_order": "none"}, "notes_on_the_results": {"notes": ["A strain of about 1% moves atoms by up to 0.37 Å, and that cell ends about 5 meV per atom below the relaxed crystal. So the crystal is unstable, or only a small barrier keeps it from a lower structure, and there are no reliable elastic constants. Atoms of the site O move furthest, one of them roughly along [10−1], under the strain ε₃ = +1%, ε₄ = +1.5% (x along a and y in the plane of a and b).", "A linear fit to the stresses all the same gives, in GPa, C₁₁ = 220, C₁₂ = 183, C₁₃ = 107, C₃₃ = 202, C₄₄ = −10.7, C₁₄ = 23.8, C₁₅ = 58.1 (atoms relaxed under strains of about 1%, x along a and y in the plane of a and b). By those the crystal would be mechanically unstable, but such a fit can't show that it is. These numbers may be far off, and don't count as results.", "That fit includes the lower structure's stress, so its numbers aren't this crystal's."]}, "run_times": {"this_property": ["r²SCAN relaxation in a fixed cell for the elastic constants, 4 runs (10 atoms, 5×5×5 k-mesh, 7 steps): 12 to 19 s each on 16 vCPUs (AMD EPYC), summing to 63 s."]}}